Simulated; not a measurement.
{"formula": "Zr3GeO8", "space_group": "I-42m", "property": "refractive index and optical absorption", "method": {"name": "r²SCAN by independent particles, moved to HSE06's gap, without excitons, local fields, phonons or spin–orbit coupling", "program": "dft", "known_error": "In our tests on 54 crystals with direct gaps over 1.2 eV, it missed the refractive index measured below the gap by 3% on average, while Abbe numbers were about a quarter too high, and absorption near the edge was often only half the measured."}, "notes": ["Coordinates of k are in the reciprocal axes of the conventional cell.", "The remaining notes are on the crystal's structure and ground state.", "The gap in r²SCAN is typically 20 to 30% too narrow, by our tests."], "structure": {"cell": {"a": 5.015, "c": 10.493}, "sites": [["Zr", "2a", 0, 0, 0], ["Zr", "4d", 0, 0.5, 0.25], ["Ge", "2b", 0, 0, 0.5], ["O", "8i", 0.1961, 0.1961, 0.1598], ["O", "8i", 0.2132, 0.2132, 0.4113]], "relaxed_in": "r²SCAN", "starting_structure": "a measured one from the Crystallography Open Database"}, "values": {"refractive_index_at_long_wavelengths": 2.09, "electronic_permittivity": 4.36, "refractive_index_at_589_nm": 2.13, "refractive_index_at_589_nm_by_polarisation": {"across c": 2.15, "along c": 2.08}, "birefringence_at_long_wavelengths": 0.068, "birefringence_at_589_nm": 0.073, "abbe_number": 43, "onset_of_direct_absorption_at_1_per_μm_eV": 5.95, "onset_above_band_gap_eV": 0.23, "onset_of_direct_absorption_at_10_per_μm_eV": 6.15, "direct_absorption_at_589_nm_per_μm": 0, "efficiency_of_an_ideal_solar_cell_0.5_μm_thick_by_direct_absorption_percent": 0.0}, "ground_state": {"method": "r²SCAN", "program": "dft", "energy_above_hull_meV_per_atom": 2, "magnetic_order": "none"}, "notes_on_the_results": {"notes": ["Every transition is moved up by 1.15 eV, which makes the least direct gap 5.92 eV, as in HSE06. The band gap in HSE06 is 5.72 eV, and without phonons nothing is absorbed between the two.", "The transition across r²SCAN's least direct gap, at a point near k = (0.53, 0, 0), is weak: its Kane energy 2|p|²/m is 0.20 eV, as a mean over polarisations (0.06 across c and 0.49 along c). The first transition at that point whose mean Kane energy is 1 eV or more lies 0.44 eV higher.", "The polarisations' onsets lie close together: their spread, from where one reaches 1 per μm to where all do, is 0.08 eV.", "Up to 13 eV, the mean ε₂, smoothed, has a peak of 7.3 at 10.2 eV.", "The onsets share the error of HSE06's gap. In our tests on crystals other than halides to which it gave 4 to 6 eV, HSE06 missed 14 measured band gaps by 0.4 eV on average, nearly always too narrow, and 28 edges of absorption by as much, either way."]}, "run_times": {"this_property": ["HSE06 single point with band energies (12 atoms, 75 k-points, bands at 4 k-points): 88 s on 16 vCPUs (Intel Xeon).", "r²SCAN single point with independent-particle optics, 2 runs (12 atoms, 128 k-points): 9 s (1 k-point for the optics, 36 empty bands) and 88 s (47 empty bands) on 4 vCPUs (AMD EPYC).", "Together these used 30 vCPU-minutes."]}}